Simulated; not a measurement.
{"formula": "Li2ZnSnSe4", "space_group": "Pc", "property": "band gap under pressure", "method": {"name": "r²SCAN, from cells of slightly less and more volume with the shape and atoms relaxed, at 0 K", "program": "dft", "known_error": "In our tests of r²SCAN on nine mostly stiff crystals without moments, the gap's dE/d ln V was on average 1.0 eV from the measured one and its dE/dP 7 meV per GPa, though a soft crystal's error per GPa can be many times that."}, "notes": ["The slopes leave out spin–orbit coupling, which can change them.", "The remaining notes are on the crystal's structure and ground state.", "The gap in r²SCAN is typically 20 to 30% too narrow, by our tests."], "structure": {"cell": {"a": 6.732, "b": 7.068, "c": 10.738, "beta": 128.78}, "sites": [["Li", "2a", 0, 0.1598, 0], ["Li", "2a", 0.2534, 0.335, 0.755], ["Zn", "2a", 0.7475, 0.3249, 0.2509], ["Sn", "2a", 0.4995, 0.1729, 0.5028], ["Se", "2a", 0.1166, 0.1822, 0.4982], ["Se", "2a", 0.382, 0.3277, 0.2515], ["Se", "2a", 0.6275, 0.1673, 0.0086], ["Se", "2a", 0.8689, 0.3455, 0.7507]], "relaxed_in": "r²SCAN", "starting_structure": "a measured one from the Crystallography Open Database"}, "values": {"gap_slope_with_pressure_meV_per_GPa": 40.6, "gap_slope_with_log_volume_eV": -1.41, "least_direct_gap_slope_with_log_volume_eV": -1.41, "hydrostatic_bulk_modulus_GPa": 34.8}, "ground_state": {"method": "r²SCAN", "program": "dft", "energy_above_hull_meV_per_atom": 0, "band_gap_eV": 2.07, "band_gap_with_spin_orbit_eV": 1.97, "magnetic_order": "none"}, "notes_on_the_results": {"notes": ["With 2% less and more volume (steps of 0.02 in ln V), and the shape and atoms relaxed, the pressure changes by +0.73 and −0.66 GPa, which is a bulk modulus of 34.8 GPa. Each 1% of volume changes a by 0.30%, b by 0.29% and c by 0.37%, and the angles too.", "The r²SCAN gap changes by +28 meV when squeezed and by −28 meV when stretched, so dE/d ln V is −1.41 eV and dE/dP is 40.6 meV per GPa.", "The gap stays direct, so the least direct gap has nearly the same slope."]}, "run_times": {"this_property": ["r²SCAN relaxation in a fixed cell, 7 runs (16 atoms, 96 k-points): from 30 s to 52 s (both of those: 4 steps) on 16 vCPUs (AMD EPYC), summing to 4.4 min.", "r²SCAN single point with band energies, 3 runs (16 atoms, bands at 38 k-points): from 7 s to 15 s (both of those: 36 k-points) on 16 vCPUs (AMD EPYC), summing to 35 s.", "Together these used 80 vCPU-minutes."]}}